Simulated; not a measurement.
{"formula": "GdFeO3", "space_group": "Pnma", "property": "the elastic constants, and the bulk, shear and Young's moduli", "method": {"name": "small strains, starting from the crystal as relaxed in LAK", "program": "VASP 6.6.1", "run_in": "LAK", "as_run": ["VASP strained the relaxed crystal, in LAK."], "in_general": "The cell is strained slightly along each independent direction, its atoms are relaxed, and the elastic constants are read from the stresses, in the ground state's own method and magnetic order. The moduli are Hill's means for a dense polycrystal at 0 K. They say how a perfect crystal gives at first, and nothing of when it yields or breaks. Our DFT code, VASP or ABINIT gives the forces and stresses, and our own scripts fit the constants to them. Outside our DFT code they also relax the atoms, and they correct VASP's stress for its cutoff."}, "notes": ["VASP strained the relaxed crystal, in LAK."], "caution": "Some of these results are doubtful; see the notes after them.", "structure": {"cell": {"a": 5.669, "b": 7.731, "c": 5.39}, "sites": [["Gd", "4c", 0.0639, 0.25, 0.4842], ["Fe", "4a", 0, 0, 0], ["O", "4c", 0.4654, 0.25, 0.6028], ["O", "8d", 0.1982, 0.5533, 0.6969]], "relaxed_in": "LAK", "starting_structure": "a measured one from the Crystallography Open Database"}, "values": {"bulk_modulus_in_GPa": 178, "shear_modulus_in_GPa": 83, "Young's_modulus_in_GPa": 217}, "notes_on_the_results": {"notes": ["Elastic constants in GPa (atoms relaxed under strains of about 1%, x along a and y in the plane of a and b): C₁₁ = 273, C₁₂ = 134, C₁₃ = 127, C₂₂ = 266, C₂₃ = 124, C₃₃ = 292, C₄₄ = 89.8, C₅₅ = 72.4, C₆₆ = 114.", "A polycrystal, by Hill's mean: bulk modulus 178 GPa, shear modulus 83.5 GPa, Young's modulus 217 GPa, Poisson's ratio 0.30.", "The constants are rough, as a strained cell's atoms didn't fully settle."], "on_the_method": {"caveats": ["The constants are rough, as a strained cell's atoms didn't fully settle."]}}, "run_times": {"this_calculation": ["The learned potential PET-OMat, finite-difference Hessian to precondition DFT's relaxation, 7 runs (20 atoms): 11 to 14 s each on 4 vCPUs (AMD EPYC), summing to 90 s.", "VASP, LAK relaxation in a fixed cell for the elastic constants, 5 runs (20 atoms, 90 k-points, spin-polarised): from 39 min (8 steps) to 3.0 h (17 steps) on 32 vCPUs (AMD EPYC), summing to 9.8 h.", "VASP, LAK relaxation in a fixed cell for the elastic constants, unconverged, 2 runs (20 atoms, 90 k-points, spin-polarised, 26 steps): 2.3 to 2.5 h each on 32 vCPUs (AMD EPYC).", "VASP, LAK single point for the elastic constants, 2 runs (20 atoms, 90 k-points, spin-polarised): 22 to 45 min each on 16 vCPUs (AMD EPYC).", "Together these used 484 vCPU-hours."]}}